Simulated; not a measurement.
{"formula": "Ti6FePd", "space_group": "C2/m", "property": "Bader charges", "method": {"name": "r²SCAN, with Bader's analysis of the density", "program": "our DFT code", "known_error": "In our tests on over 100 crystals, our DFT code's and VASP's mean charges of an element differed by 0.01 e in the median, and by about 0.3 e at most, in perchlorates, where our DFT code's match a calculation with all the electrons."}, "notes": ["Sites are numbered by element in the order of the structure's list, and are given only where an element's atoms differ by 0.05 e or more.", "A Bader charge is not an oxidation state: in a salt it's usually smaller, and in an alloy it also counts how the atoms share the space.", "Our own script averages the atoms' charges, and gives any maximum of the density on a bond between two like atoms of a non-metal or metalloid to those atoms.", "Electrons between the atoms, as in an electride, count as an atom's unless the density has a maximum there.", "The remaining notes are on the crystal's structure and ground state.", "r²SCAN puts the magnetic metals Cr, Fe and Co too low in energy beside many of their compounds, so one that has been made can seem unstable, most of all where that element is among its competing phases."], "structure": {"cell": {"a": 5.526, "b": 8.701, "c": 5.255, "beta": 99.78}, "sites": [["Ti", "4i", 0.2456, 0, 0.4127], ["Ti", "8j", 0.1315, 0.2123, 0.756], ["Fe", "2a", 0, 0, 0], ["Pd", "2b", 0, 0.5, 0]], "relaxed_in": "r²SCAN", "starting_structure": "a calculated one from the Alexandria database"}, "values": {"mean_charges_e": {"Ti": 0.6, "Fe": -1.79, "Pd": -1.84}, "charges_of_unlike_sites_e": {"Ti1": 0.48, "Ti2": 0.66}, "mean_basin_volumes_Å3": {"Ti": 13.7, "Fe": 18.6, "Pd": 23.9}}, "ground_state": {"method": "r²SCAN", "program": "our DFT code", "energy_above_hull_meV_per_atom": 107, "magnetic_order": "none"}, "run_times": {"this_property": ["Our DFT code, r²SCAN single point with Bader charges (8 atoms, 672 k-points): 17 s on 16 vCPUs (AMD EPYC)."]}}